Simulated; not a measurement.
{"formula": "Mg3NiRu2Sn3", "space_group": "P-62m", "property": "Bader charges", "method": {"name": "r²SCAN, with Bader's analysis of the density", "program": "our DFT code", "known_error": "In our tests on over 100 crystals, our DFT code's and VASP's mean charges of an element differed by 0.01 e in the median, and by about 0.3 e at most, in perchlorates, where our DFT code's match a calculation with all the electrons."}, "notes": ["A Bader charge is not an oxidation state: in a salt it's usually smaller, and in an alloy it also counts how the atoms share the space.", "Our own script averages the atoms' charges, and gives any maximum of the density on a bond between two like atoms of a non-metal or metalloid to those atoms.", "Electrons between the atoms, as in an electride, count as an atom's unless the density has a maximum there.", "The values leave out spin–orbit coupling."], "values": {"mean_charges_e": {"Mg": 1.57, "Ni": -1.69, "Ru": -1.18, "Sn": -0.22}, "mean_basin_volumes_Å3": {"Mg": 5.7, "Ni": 22.4, "Ru": 22.8, "Sn": 23.1}}, "structure": {"cell": {"a": 7.36, "c": 3.286}, "sites": [["Mg", "3f", 0.265, 0, 0], ["Ni", "1b", 0, 0, 0.5], ["Ru", "2c", "1/3", "2/3", 0], ["Sn", "3g", 0.6225, 0, 0.5]], "relaxed_in": "r²SCAN", "starting_structure": "a calculated one from the Alexandria database"}, "ground_state": {"method": "r²SCAN", "program": "our DFT code", "energy_above_hull_meV_per_atom": 97, "magnetic_order": "none"}, "run_times": {"this_property": ["Our DFT code, r²SCAN single point with Bader charges (9 atoms, 735 k-points): 36 s on 4 vCPUs (AMD EPYC)."]}}